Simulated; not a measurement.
{"material": "ZrB₂ on AlN(10-10)", "family": "contacts to nitride semiconductors", "design": {"semiconductor": "AlN", "face": "(10-10)", "contact": "ZrB2"}, "name": "ZrB₂ on AlN(10-10)", "semiconductor": "AlN", "semiconductor_face": "(10-10)", "contact": "ZrB2", "contact_structure": "AlB₂ type", "contact_space_group": "P6/mmm", "spin": "none, so any magnetic order is left out", "terminating_element": null, "segregated_element": null, "method": "Periodic cells of alternating semiconductor and contact, each with two interfaces and its own orientation of the contact, which takes the strain. The learned potential PET-MAD chose each cell's endings and arrangement. Our DFT code then relaxed all but the semiconductor's middle in r²SCAN (PAW, 480 eV). A barrier joins r²SCAN's Fermi level to the bulk's HSE06 band edges through the electrostatic potential in that middle, with spin–orbit coupling in the valence edge. It and the interface energy are means of the cell's two interfaces. The interface energy is against the bulk semiconductor and the strained contact, whose strain energy is the learned potential's, at the chemical potentials given, which are in the middle of any range that is left free, and against the pure element for any added atoms. That with no reservoir has each cell at the potentials that favour it least, of those that the two crystals allow. A relaxation has settled once its forces are under 0.12 eV/Å and the next step promises under 0.03 eV, or once they are under 0.35 eV/Å and two steps have gained under 0.03 eV.", "check_against_measurements": {"summary": "This method failed its comparison with measurements on such contacts. Against published electron barriers of 13 contacts on GaN and AlN, it was 1.16 eV off (root mean square), though studies of n-type and p-type layers differ by more than that among themselves. Within one study, the difference between two contacts was 1.00 eV off, which is worse than the 0.42 eV of predicting none. AlGaN₂, BN, most compounds and interface energies are unchecked. That comparison came before the search was made to favour stoichiometric faces, and a rerun of most of its cases was still worse than predicting none. The calculated gaps of GaN and AlN are 3.15 and 5.61 eV, against a measured 3.43 (Liu et al., MRS Proceedings) and 6.02 (Physical Review B 82, 075208, 2010). So these values are this method's, and aren't known to be a real contact's.", "properties": {}}, "notes": ["every interface is clean and at 0 K; the search lets the outer 3 to 4 Å of each crystal mix, which for a reactive metal can take up most or all of the contact, as that may be only 11 Å thick", "the search is short and can miss the lowest arrangement, and the barriers have no image lowering or band bending", "the k-mesh is shifted to leave out the zone's centre, so states at a band's very edge aren't sampled; a negative barrier means that the Fermi level lies in the band, and its size is rough", "VASP supplied the band edges' small steps from the k-mesh to the true extrema, and the spin–orbit shift", "in choosing the cells, any more or less N than a stoichiometric face has was priced at whichever end of the semiconductor's range of chemical potentials favours it least"], "electron_barrier_eV": 2.18, "hole_barrier_eV": 3.43, "hse06_band_gap_eV": 5.61, "interface_energy_J_per_m2": 3.32, "interface_energy_with_no_reservoir_J_per_m2": 3.79, "values_are": "means over the cells", "cells_without_a_result": 0, "barrier_standard_error_eV": 0.22, "barrier_standard_error_is": "from the difference between a cell's two interfaces", "chemical_potentials_against_the_elements_eV": {"Al": -1.63, "N": -1.63, "Zr": -1.6, "B": -0.8}, "cells": [{"contact_face": "(10-11)", "contact_strains_percent": [6.7, 1.9], "area_angstrom2": 61.8, "formula": "Al72B48N72Zr24", "electron_barrier_eV": 2.03, "hole_barrier_eV": 3.58, "interface_energy_J_per_m2": 3.39, "k_mesh": [6, 2, 1], "largest_force_eV_per_angstrom": 0.112, "relaxation_settled": true, "thickest_mixed_layer_angstrom": 0.0, "contact_atoms": 72, "contact_atoms_over_3.6_angstrom_from_the_semiconductors": 48, "structure_from_the_learned_potential": {"lattice_angstrom": [[0.0, 4.974, 0.0], [-12.424, 0.0, 0.0], [-1.574, 2.46, 37.547]], "species": ["B", "B", "B", "B", "Zr", "Zr", "Zr", "Zr", "B", "B", "B", "B", "B", "B", "B", "B", "Zr", "Zr", "Zr", "Zr", "B", "B", "B", "B", "N", "N", "N", "Al", "N", "Al", "Al", "Al", "Al", "Al", "N", "N", "Al", "N", "Al", "N", "N", "N", "N", "Al", "Al", "Al", "N", "Al", "N", "Al", "N", "N", "N", "Al", "Al", "Al", "Al", "N", "Al", "N", "Al", "N", "Al", "N", "Al", "N", "Al", "N", "Al", "N", "Al", "N", "Al", "N", "Al", "N", "Al", "N", "Al", "N", "Al", "N", "Al", "N", "Al", "N", "Al", "N", "Al", "N", "Al", "N", "Al", "N", "Al", "N", "Al", "N", "Al", "N", "Al", "N", "Al", "N", "Al", "N", "Al", "N", "Al", "N", "Al", "N", "Al", "N", "Al", "N", "Al", "N", "Al", "N", "Al", "N", "Al", "N", "Al", "N", "Al", "N", "Al", "N", "Al", "N", "Al", "N", "Al", "N", "Al", "Al", "N", "Al", "N", "Al", "N", "N", "N", "Al", "Al", "Al", "Al", "N", "N", "N", "N", "Al", "N", "Al", "Al", "N", "N", "Al", "Al", "Al", "N", "Al", "N", "Al", "N", "N", "B", "B", "B", "Zr", "B", "Zr", "Zr", "Zr", "B", "B", "B", "B", "B", "B", "B", "B", "Zr", "Zr", "Zr", "Zr", "B", "B", "B", "B", "B", "B", "B", "B", "Zr", "Zr", "Zr", "Zr", "B", "B", "B", "B", "B", "B", "B", "B", "Zr", "Zr", "Zr", "Zr", "B", "B", "B", "B"], "cartesian_positions_angstrom": [[-0.73, 4.468, -15.945], [-3.836, 3.236, -15.932], [-10.047, 0.774, -15.906], [-6.932, 2.035, -15.884], [-2.976, 0.767, -15.63], [-6.069, 4.538, -15.573], [-12.288, 2.033, -15.553], [-9.162, 3.316, -15.499], [-2.107, 3.246, -15.219], [-5.185, 2.095, -15.21], [-11.419, 4.548, -15.182], [-8.335, 0.851, -15.129], [-4.767, 0.986, -13.798], [-1.713, 2.127, -13.787], [-10.997, 3.485, -13.768], [-7.89, 4.798, -13.655], [-0.895, 4.63, -13.554], [-10.208, 1.026, -13.468], [-3.872, 3.376, -13.355], [-6.902, 2.303, -13.328], [-6.134, 4.948, -13.265], [-3.046, 0.926, -13.235], [-9.369, 3.636, -12.904], [0.006, 2.389, -12.816], [-0.079, 3.147, -11.388], [-9.291, 2.984, -11.376], [-6.264, 2.975, -11.209], [-6.175, 4.88, -11.171], [-3.208, 3.213, -11.18], [-3.095, 0.125, -11.166], [-12.347, 0.119, -11.107], [-9.212, 4.872, -11.093], [-10.882, 2.521, -10.41], [-1.641, 2.575, -10.385], [-10.773, 0.621, -10.325], [-1.509, 0.677, -10.295], [-4.697, 2.485, -10.292], [-4.668, 0.605, -10.273], [-7.748, 2.409, -10.283], [-7.725, 0.524, -10.263], [-10.873, 3.089, -8.62], [-1.553, 3.113, -8.571], [-7.789, 3.05, -8.531], [-1.553, 5.005, -8.495], [-4.655, 4.975, -8.489], [-10.852, 4.983, -8.481], [-4.678, 3.081, -8.505], [-7.747, 4.944, -8.455], [-12.407, 0.611, -7.64], [-0.011, 2.511, -7.653], [-9.315, 0.587, -7.616], [-3.099, 0.611, -7.62], [-6.211, 0.586, -7.602], [-3.107, 2.51, -7.626], [-9.333, 2.483, -7.624], [-6.214, 2.48, -7.602], [-6.208, 0.006, -5.804], [-6.218, 3.085, -5.83], [-3.105, 0.015, -5.817], [-3.102, 3.091, -5.84], [0.001, 0.017, -5.821], [0.004, 3.09, -5.862], [-9.317, 0.008, -5.806], [-9.326, 3.084, -5.85], [-7.765, 2.501, -4.931], [-7.765, 0.602, -4.931], [-4.659, 2.501, -4.931], [-4.659, 0.602, -4.931], [-1.553, 2.501, -4.931], [-1.553, 0.602, -4.931], [-10.871, 2.501, -4.931], [-10.871, 0.602, -4.931], [-4.659, 0.014, -3.138], [-4.659, 3.089, -3.138], [-1.553, 0.014, -3.138], [-1.553, 3.089, -3.138], [-10.871, 0.014, -3.138], [-10.871, 3.089, -3.138], [-7.765, 0.014, -3.138], [-7.765, 3.089, -3.138], [-6.212, 2.501, -2.242], [-6.212, 0.602, -2.242], [-3.106, 2.501, -2.242], [-3.106, 0.602, -2.242], [0.0, 2.501, -2.242], [0.0, 0.602, -2.242], [-9.318, 2.501, -2.242], [-9.318, 0.602, -2.242], [-3.106, 0.014, -0.448], [-3.106, 3.089, -0.448], [0.0, 0.014, -0.448], [0.0, 3.089, -0.448], [-9.318, 0.014, -0.448], [-9.318, 3.089, -0.448], [-6.212, 0.014, -0.448], [-6.212, 3.089, -0.448], [-4.659, 2.501, 0.448], [-4.659, 0.602, 0.448], [-1.553, 2.501, 0.448], [-1.553, 0.602, 0.448], [-10.871, 2.501, 0.448], [-10.871, 0.602, 0.448], [-7.765, 2.501, 0.448], [-7.765, 0.602, 0.448], [-1.553, 0.014, 2.242], [-1.553, 3.089, 2.242], [-10.871, 0.014, 2.242], [-10.871, 3.089, 2.242], [-7.765, 0.014, 2.242], [-7.765, 3.089, 2.242], [-4.659, 0.014, 2.242], [-4.659, 3.089, 2.242], [-3.106, 2.501, 3.138], [-3.106, 0.602, 3.138], [0.0, 2.501, 3.138], [0.0, 0.602, 3.138], [-9.318, 2.501, 3.138], [-9.318, 0.602, 3.138], [-6.212, 2.501, 3.138], [-6.212, 0.602, 3.138], [0.0, 0.014, 4.931], [0.0, 3.089, 4.931], [-9.318, 0.014, 4.931], [-9.318, 3.089, 4.931], [-6.212, 0.014, 4.931], [-6.212, 3.089, 4.931], [-3.106, 0.014, 4.931], [-3.106, 3.089, 4.931], [-1.551, 2.5, 5.812], [-1.546, 0.602, 5.853], [-10.872, 2.497, 5.825], [-10.877, 0.594, 5.867], [-7.768, 2.498, 5.813], [-7.769, 0.601, 5.835], [-4.661, 2.503, 5.801], [-4.652, 0.61, 5.822], [-4.643, 5.0, 7.593], [-7.763, 4.98, 7.612], [-4.662, 3.106, 7.593], [-1.537, 4.986, 7.637], [-1.544, 3.09, 7.621], [-10.874, 4.968, 7.656], [-7.784, 3.082, 7.62], [-10.885, 3.067, 7.652], [-6.191, 0.614, 8.474], [-3.122, 2.522, 8.454], [-6.216, 2.505, 8.47], [-0.019, 2.472, 8.503], [-9.319, 2.47, 8.505], [-3.081, 0.632, 8.534], [-9.317, 0.574, 8.561], [-12.425, 0.573, 8.642], [-3.153, 3.176, 10.228], [-6.15, 5.014, 10.246], [-6.25, 3.117, 10.257], [-3.14, 0.078, 10.313], [-9.232, 4.935, 10.338], [-0.067, 3.049, 10.346], [-9.346, 3.033, 10.353], [-12.418, 4.946, 10.449], [-10.92, 2.378, 11.106], [-1.708, 2.6, 11.137], [-7.667, 0.53, 11.168], [-4.72, 2.633, 11.157], [-4.628, 0.742, 11.179], [-7.749, 2.415, 11.187], [-10.797, 0.496, 11.324], [-1.573, 0.629, 11.472], [-1.456, 4.716, 12.855], [-10.83, 1.006, 12.872], [-4.649, 3.373, 13.182], [-6.962, 4.933, 13.271], [-7.776, 2.457, 13.285], [-3.865, 1.017, 13.338], [-9.93, 3.699, 13.468], [-0.582, 2.342, 13.516], [-2.901, 3.515, 13.607], [-12.24, 4.844, 13.739], [-6.037, 2.384, 13.772], [-9.109, 1.216, 13.791], [-2.473, 2.498, 15.121], [-11.795, 3.794, 15.17], [-5.624, 1.245, 15.169], [-8.709, 0.09, 15.19], [-1.64, 5.006, 15.491], [-4.735, 3.774, 15.524], [-10.943, 1.316, 15.544], [-7.838, 2.583, 15.604], [-3.874, 1.31, 15.867], [-6.975, 0.111, 15.892], [-10.072, 3.853, 15.91], [-0.757, 2.577, 15.907], [-9.689, 2.763, 17.343], [-6.568, 4.003, 17.324], [-0.357, 1.503, 17.321], [-3.457, 0.258, 17.298], [-11.917, 4.034, 17.695], [-8.819, 0.303, 17.707], [-2.594, 2.776, 17.663], [-5.7, 1.536, 17.684], [-11.049, 1.579, 18.06], [-7.949, 2.825, 18.072], [-1.725, 0.323, 18.034], [-4.833, 4.055, 18.037], [-10.654, 0.513, 19.501], [-7.545, 1.751, 19.478], [-1.331, 4.23, 19.476], [-4.432, 2.98, 19.448], [-0.462, 1.777, 19.837], [-9.789, 3.032, 19.862], [-3.564, 0.528, 19.813], [-6.682, 4.269, 19.829], [-12.022, 4.308, 20.22], [-8.926, 0.573, 20.228], [-2.692, 3.044, 20.181], [-5.806, 1.804, 20.187]]}, "structure_relaxed_in_r2scan": {"lattice_angstrom": [[0.0, 4.974, 0.0], [-12.424, 0.0, 0.0], [-1.631, 2.399, 37.591]], "species": ["B", "B", "B", "B", "Zr", "Zr", "Zr", "Zr", "B", "B", "B", "B", "B", "B", "B", "B", "Zr", "Zr", "Zr", "Zr", "B", "B", "B", "B", "N", "N", "N", "Al", "N", "Al", "Al", "Al", "Al", "Al", "N", "N", "Al", "N", "Al", "N", "N", "N", "N", "Al", "Al", "Al", "N", "Al", "N", "Al", "N", "N", "N", "Al", "Al", "Al", "Al", "N", "Al", "N", "Al", "N", "Al", "N", "Al", "N", "Al", "N", "Al", "N", "Al", "N", "Al", "N", "Al", "N", "Al", "N", "Al", "N", "Al", "N", "Al", "N", "Al", "N", "Al", "N", "Al", "N", "Al", "N", "Al", "N", "Al", "N", "Al", "N", "Al", "N", "Al", "N", "Al", "N", "Al", "N", "Al", "N", "Al", "N", "Al", "N", "Al", "N", "Al", "N", "Al", "N", "Al", "N", "Al", "N", "Al", "N", "Al", "N", "Al", "N", "Al", "N", "Al", "N", "Al", "N", "Al", "N", "Al", "Al", "N", "Al", "N", "Al", "N", "N", "N", "Al", "Al", "Al", "Al", "N", "N", "N", "N", "Al", "N", "Al", "Al", "N", "N", "Al", "Al", "Al", "N", "Al", "N", "Al", "N", "N", "B", "B", "B", "Zr", "B", "Zr", "Zr", "Zr", "B", "B", "B", "B", "B", "B", "B", "B", "Zr", "Zr", "Zr", "Zr", "B", "B", "B", "B", "B", "B", "B", "B", "Zr", "Zr", "Zr", "Zr", "B", "B", "B", "B", "B", "B", "B", "B", "Zr", "Zr", "Zr", "Zr", "B", "B", "B", "B"], "cartesian_positions_angstrom": [[-0.692, 4.519, -15.965], [-3.81, 3.278, -15.957], [-10.008, 0.825, -15.915], [-6.896, 2.083, -15.892], [-2.937, 0.817, -15.636], [-6.031, 4.583, -15.579], [-12.26, 2.077, -15.567], [-9.14, 3.362, -15.487], [-2.086, 3.292, -15.248], [-5.143, 2.142, -15.235], [-11.388, 4.595, -15.202], [-8.294, 0.877, -15.153], [-4.721, 1.031, -13.842], [-1.668, 2.181, -13.817], [-11.005, 3.56, -13.755], [-7.841, 4.821, -13.738], [-0.862, 4.736, -13.579], [-10.213, 1.075, -13.475], [-3.815, 3.418, -13.407], [-6.86, 2.349, -13.322], [-6.1, 4.987, -13.257], [-3.021, 0.994, -13.242], [-9.378, 3.665, -12.929], [0.024, 2.454, -12.877], [-0.062, 3.129, -11.37], [-9.298, 3.001, -11.394], [-6.276, 2.977, -11.172], [-6.165, 4.875, -11.18], [-3.205, 3.226, -11.172], [-3.085, 0.128, -11.17], [-12.323, 0.098, -11.124], [-9.239, 4.91, -11.128], [-10.889, 2.522, -10.425], [-1.632, 2.572, -10.412], [-10.784, 0.627, -10.272], [-1.492, 0.672, -10.294], [-4.698, 2.493, -10.318], [-4.656, 0.617, -10.264], [-7.771, 2.413, -10.301], [-7.738, 0.528, -10.266], [-10.872, 3.092, -8.601], [-1.55, 3.112, -8.568], [-7.796, 3.052, -8.522], [-1.549, 5.007, -8.515], [-4.652, 4.98, -8.502], [-10.855, 4.988, -8.482], [-4.678, 3.086, -8.5], [-7.754, 4.948, -8.478], [-12.411, 0.611, -7.623], [-0.01, 2.511, -7.661], [-9.314, 0.589, -7.603], [-3.095, 0.612, -7.617], [-6.214, 0.586, -7.604], [-3.106, 2.513, -7.641], [-9.337, 2.484, -7.628], [-6.217, 2.483, -7.618], [-6.21, 0.008, -5.818], [-6.218, 3.084, -5.826], [-3.105, 0.016, -5.828], [-3.102, 3.091, -5.835], [-0.001, 0.017, -5.827], [0.004, 3.089, -5.852], [-9.317, 0.009, -5.813], [-9.325, 3.085, -5.838], [-7.765, 2.501, -4.931], [-7.765, 0.602, -4.931], [-4.659, 2.501, -4.931], [-4.659, 0.602, -4.931], [-1.553, 2.501, -4.931], [-1.553, 0.602, -4.931], [-10.871, 2.501, -4.931], [-10.871, 0.602, -4.931], [-4.659, 0.014, -3.138], [-4.659, 3.089, -3.138], [-1.553, 0.014, -3.138], [-1.553, 3.089, -3.138], [-10.871, 0.014, -3.138], [-10.871, 3.089, -3.138], [-7.765, 0.014, -3.138], [-7.765, 3.089, -3.138], [-6.212, 2.501, -2.242], [-6.212, 0.602, -2.242], [-3.106, 2.501, -2.242], [-3.106, 0.602, -2.242], [0.0, 2.501, -2.242], [0.0, 0.602, -2.242], [-9.318, 2.501, -2.242], [-9.318, 0.602, -2.242], [-3.106, 0.014, -0.448], [-3.106, 3.089, -0.448], [0.0, 0.014, -0.448], [0.0, 3.089, -0.448], [-9.318, 0.014, -0.448], [-9.318, 3.089, -0.448], [-6.212, 0.014, -0.448], [-6.212, 3.089, -0.448], [-4.659, 2.501, 0.448], [-4.659, 0.602, 0.448], [-1.553, 2.501, 0.448], [-1.553, 0.602, 0.448], [-10.871, 2.501, 0.448], [-10.871, 0.602, 0.448], [-7.765, 2.501, 0.448], [-7.765, 0.602, 0.448], [-1.553, 0.014, 2.242], [-1.553, 3.089, 2.242], [-10.871, 0.014, 2.242], [-10.871, 3.089, 2.242], [-7.765, 0.014, 2.242], [-7.765, 3.089, 2.242], [-4.659, 0.014, 2.242], [-4.659, 3.089, 2.242], [-3.106, 2.501, 3.138], [-3.106, 0.602, 3.138], [0.0, 2.501, 3.138], [0.0, 0.602, 3.138], [-9.318, 2.501, 3.138], [-9.318, 0.602, 3.138], [-6.212, 2.501, 3.138], [-6.212, 0.602, 3.138], [0.0, 0.014, 4.931], [0.0, 3.089, 4.931], [-9.318, 0.014, 4.931], [-9.318, 3.089, 4.931], [-6.212, 0.014, 4.931], [-6.212, 3.089, 4.931], [-3.106, 0.014, 4.931], [-3.106, 3.089, 4.931], [-1.552, 2.502, 5.819], [-1.546, 0.603, 5.842], [-10.871, 2.498, 5.833], [-10.876, 0.595, 5.855], [-7.768, 2.499, 5.824], [-7.768, 0.602, 5.828], [-4.66, 2.506, 5.815], [-4.651, 0.611, 5.818], [-4.64, 5.01, 7.609], [-7.764, 4.988, 7.626], [-4.658, 3.114, 7.595], [-1.534, 4.993, 7.643], [-1.546, 3.097, 7.607], [-10.874, 4.975, 7.662], [-7.784, 3.088, 7.614], [-10.883, 3.073, 7.637], [-6.192, 0.623, 8.468], [-3.114, 2.535, 8.476], [-6.215, 2.514, 8.485], [-0.019, 2.483, 8.508], [-9.321, 2.48, 8.521], [-3.074, 0.644, 8.529], [-9.319, 0.582, 8.551], [-12.425, 0.583, 8.622], [-3.136, 3.196, 10.233], [-6.145, 5.032, 10.269], [-6.252, 3.134, 10.246], [-3.126, 0.096, 10.336], [-9.238, 4.949, 10.361], [-0.066, 3.062, 10.307], [-9.35, 3.054, 10.331], [-12.41, 4.957, 10.458], [-10.926, 2.415, 11.128], [-1.688, 2.621, 11.164], [-7.671, 0.538, 11.15], [-4.719, 2.652, 11.161], [-4.62, 0.775, 11.15], [-7.756, 2.421, 11.19], [-10.804, 0.542, 11.295], [-1.56, 0.616, 11.485], [-1.434, 4.711, 12.875], [-10.822, 0.948, 12.904], [-4.672, 3.38, 13.172], [-6.99, 4.891, 13.328], [-7.786, 2.394, 13.303], [-3.893, 0.989, 13.357], [-9.948, 3.605, 13.52], [-0.568, 2.315, 13.525], [-2.932, 3.51, 13.683], [-12.216, 4.808, 13.727], [-6.063, 2.357, 13.835], [-9.137, 1.172, 13.817], [-2.499, 2.497, 15.143], [-11.812, 3.776, 15.192], [-5.65, 1.22, 15.199], [-8.719, 0.06, 15.225], [-1.648, 4.978, 15.484], [-4.758, 3.744, 15.54], [-10.954, 1.306, 15.57], [-7.864, 2.556, 15.628], [-3.897, 1.28, 15.879], [-6.987, 0.087, 15.918], [-10.093, 3.832, 15.941], [-0.785, 2.551, 15.921], [-9.71, 2.742, 17.375], [-6.584, 3.981, 17.352], [-0.383, 1.486, 17.34], [-3.482, 0.236, 17.324], [-11.936, 4.022, 17.724], [-8.841, 0.284, 17.738], [-2.606, 2.767, 17.691], [-5.721, 1.516, 17.714], [-11.072, 1.563, 18.091], [-7.969, 2.812, 18.101], [-1.75, 0.304, 18.053], [-4.856, 4.032, 18.06], [-10.673, 0.496, 19.53], [-7.565, 1.736, 19.506], [-1.351, 4.211, 19.493], [-4.455, 2.958, 19.472], [-0.484, 1.754, 19.857], [-9.815, 3.006, 19.889], [-3.583, 0.513, 19.837], [-6.698, 4.253, 19.849], [-12.039, 4.291, 20.251], [-8.943, 0.561, 20.254], [-2.712, 3.032, 20.202], [-5.834, 1.785, 20.206]]}}, {"contact_face": "(10-10)", "contact_strains_percent": [-1.9, -6.6], "area_angstrom2": 61.8, "formula": "Al76B51N76Zr30", "electron_barrier_eV": 2.33, "hole_barrier_eV": 3.28, "interface_energy_J_per_m2": 3.24, "rough_electron_barriers_at_the_semiconductors_upper_and_lower_faces_from_the_field_in_its_middle_eV": [2.77, 1.89], "k_mesh": [4, 4, 1], "largest_force_eV_per_angstrom": 0.093, "relaxation_settled": true, "thickest_mixed_layer_angstrom": 0.0, "contact_atoms": 81, "contact_atoms_over_3.6_angstrom_from_the_semiconductors": 54, "structure_from_the_learned_potential": {"lattice_angstrom": [[6.212, 0.0, 0.0], [0.0, 9.947, 0.0], [-1.546, -3.086, 39.537]], "species": ["Zr", "Zr", "Zr", "Zr", "Zr", "Zr", "B", "B", "B", "B", "B", "B", "B", "B", "B", "B", "B", "B", "Zr", "Zr", "Zr", "Zr", "Zr", "Zr", "B", "N", "N", "N", "N", "Al", "Al", "Al", "Al", "Al", "Al", "N", "N", "N", "N", "Al", "Al", "N", "N", "Al", "Al", "N", "N", "Al", "Al", "N", "N", "N", "Al", "Al", "N", "Al", "Al", "Al", "N", "Al", "N", "Al", "N", "Al", "N", "Al", "N", "Al", "N", "Al", "N", "Al", "N", "Al", "N", "Al", "N", "Al", "N", "Al", "N", "Al", "N", "Al", "N", "Al", "N", "Al", "N", "Al", "N", "Al", "N", "Al", "N", "Al", "N", "Al", "N", "Al", "N", "Al", "N", "Al", "N", "Al", "N", "Al", "N", "Al", "N", "Al", "N", "Al", "N", "Al", "N", "Al", "N", "Al", "N", "Al", "N", "Al", "N", "Al", "N", "Al", "N", "Al", "N", "Al", "N", "Al", "N", "Al", "N", "Al", "Al", "Al", "Al", "N", "N", "N", "N", "N", "N", "Al", "Al", "N", "N", "Al", "Al", "Al", "Al", "N", "N", "Al", "Al", "N", "N", "N", "N", "Al", "Al", "N", "N", "Al", "Al", "Al", "Al", "Al", "Al", "N", "N", "N", "N", "B", "B", "Zr", "Zr", "Zr", "Zr", "Zr", "Zr", "B", "B", "B", "B", "B", "B", "B", "B", "B", "B", "B", "B", "Zr", "Zr", "Zr", "Zr", "Zr", "Zr", "B", "B", "B", "B", "B", "B", "B", "B", "B", "B", "B", "B", "Zr", "Zr", "Zr", "Zr", "Zr", "Zr", "B", "B", "B", "B", "B", "B", "B", "B", "B", "B", "B", "B"], "cartesian_positions_angstrom": [[6.207, 5.55, -16.284], [3.101, 5.556, -16.26], [6.207, 8.897, -16.238], [6.208, 2.213, -16.226], [3.102, 2.214, -16.222], [3.101, 8.898, -16.219], [4.664, 7.229, -15.327], [1.538, 7.229, -15.326], [1.549, 3.871, -15.325], [4.653, 3.871, -15.324], [4.652, 0.588, -15.169], [1.551, 0.588, -15.169], [6.206, 7.214, -14.501], [6.207, 3.869, -14.506], [3.101, 3.889, -14.481], [3.101, 7.248, -14.381], [6.207, 0.587, -14.363], [3.102, 0.586, -14.335], [4.69, 5.549, -13.55], [1.516, 5.549, -13.551], [4.708, 8.776, -13.366], [1.498, 8.777, -13.365], [4.652, 2.327, -13.289], [1.551, 2.328, -13.288], [3.104, 7.078, -12.574], [3.104, 8.157, -11.429], [-0.001, 8.278, -11.33], [3.106, 3.01, -11.253], [0.0, 2.88, -11.23], [3.104, 0.19, -11.216], [6.212, 4.804, -11.209], [3.104, 4.951, -11.187], [-0.0, 0.204, -11.111], [4.716, 7.49, -10.425], [1.494, 7.49, -10.424], [1.527, 5.567, -10.339], [4.681, 5.566, -10.341], [4.621, 0.625, -10.239], [1.589, 0.625, -10.237], [4.64, 2.498, -10.24], [1.572, 2.498, -10.24], [4.656, 8.038, -8.611], [1.554, 8.038, -8.61], [1.547, 4.996, -8.493], [4.663, 4.996, -8.494], [4.657, 3.106, -8.499], [1.554, 3.106, -8.499], [4.649, 9.927, -8.465], [1.561, 9.927, -8.463], [3.105, 5.578, -7.637], [-0.001, 5.582, -7.628], [-0.001, 0.59, -7.622], [3.105, 7.463, -7.656], [6.211, 7.469, -7.65], [3.105, 0.593, -7.604], [6.211, 2.495, -7.598], [3.106, 2.498, -7.592], [3.106, 0.005, -5.803], [3.106, 8.055, -5.865], [3.106, 4.991, -5.816], [3.106, 3.093, -5.829], [6.212, 0.008, -5.808], [6.212, 8.059, -5.863], [6.212, 4.989, -5.813], [6.212, 3.09, -5.833], [1.553, 7.475, -4.931], [1.553, 5.576, -4.931], [1.553, 2.501, -4.931], [1.553, 0.602, -4.931], [4.659, 7.475, -4.931], [4.659, 5.576, -4.931], [4.659, 2.501, -4.931], [4.659, 0.602, -4.931], [4.659, 0.014, -3.138], [4.659, 8.062, -3.138], [4.659, 4.988, -3.138], [4.659, 3.089, -3.138], [1.553, 0.014, -3.138], [1.553, 8.062, -3.138], [1.553, 4.988, -3.138], [1.553, 3.089, -3.138], [3.106, 7.475, -2.242], [3.106, 5.576, -2.242], [3.106, 2.501, -2.242], [3.106, 0.602, -2.242], [6.212, 7.475, -2.242], [6.212, 5.576, -2.242], [6.212, 2.501, -2.242], [6.212, 0.602, -2.242], [6.212, 0.014, -0.448], [6.212, 8.062, -0.448], [6.212, 4.988, -0.448], [6.212, 3.089, -0.448], [3.106, 0.014, -0.448], [3.106, 8.062, -0.448], [3.106, 4.988, -0.448], [3.106, 3.089, -0.448], [4.659, 7.475, 0.448], [4.659, 5.576, 0.448], [4.659, 2.501, 0.448], [4.659, 0.602, 0.448], [1.553, 7.475, 0.448], [1.553, 5.576, 0.448], [1.553, 2.501, 0.448], [1.553, 0.602, 0.448], [1.553, 0.014, 2.242], [1.553, 8.062, 2.242], [1.553, 4.988, 2.242], [1.553, 3.089, 2.242], [4.659, 0.014, 2.242], [4.659, 8.062, 2.242], [4.659, 4.988, 2.242], [4.659, 3.089, 2.242], [6.212, 7.475, 3.138], [6.212, 5.576, 3.138], [6.212, 2.501, 3.138], [6.212, 0.602, 3.138], [3.106, 7.475, 3.138], [3.106, 5.576, 3.138], [3.106, 2.501, 3.138], [3.106, 0.602, 3.138], [3.106, 0.014, 4.931], [3.106, 8.062, 4.931], [3.106, 4.988, 4.931], [3.106, 3.089, 4.931], [6.212, 0.014, 4.931], [6.212, 8.062, 4.931], [6.212, 4.988, 4.931], [6.212, 3.089, 4.931], [1.553, 7.475, 5.835], [1.553, 5.578, 5.838], [1.553, 2.5, 5.815], [1.553, 0.6, 5.826], [4.659, 7.475, 5.835], [4.658, 5.578, 5.838], [4.659, 2.5, 5.815], [4.658, 0.6, 5.826], [1.554, 9.954, 7.604], [4.66, 9.954, 7.604], [1.554, 4.992, 7.623], [4.66, 4.992, 7.623], [1.554, 3.091, 7.611], [4.66, 3.091, 7.611], [1.554, 8.056, 7.654], [4.66, 8.056, 7.654], [3.106, 0.592, 8.495], [6.212, 0.592, 8.495], [6.213, 2.496, 8.478], [3.107, 2.496, 8.478], [0.001, 5.582, 8.534], [3.106, 5.582, 8.534], [0.002, 7.468, 8.553], [3.107, 7.468, 8.553], [3.107, 9.923, 10.269], [0.001, 9.923, 10.269], [6.214, 3.122, 10.276], [3.108, 3.122, 10.276], [3.107, 5.018, 10.317], [6.213, 5.018, 10.317], [0.003, 8.03, 10.4], [3.108, 8.03, 10.4], [4.66, 0.612, 11.075], [1.554, 0.612, 11.075], [1.555, 2.478, 11.086], [4.661, 2.478, 11.086], [1.554, 5.563, 11.261], [4.66, 5.563, 11.261], [1.556, 7.518, 11.346], [4.662, 7.518, 11.346], [1.558, 0.596, 12.939], [4.664, 0.596, 12.939], [1.556, 4.644, 12.936], [4.662, 4.644, 12.936], [1.554, 2.669, 12.969], [4.66, 2.669, 12.969], [4.663, 8.424, 13.106], [1.557, 8.424, 13.106], [4.66, 7.347, 14.043], [1.554, 7.347, 14.043], [0.002, 2.533, 14.594], [3.108, 2.533, 14.594], [0.002, 9.054, 14.783], [3.108, 9.054, 14.783], [0.001, 5.744, 15.017], [3.107, 5.744, 15.017], [4.661, 0.816, 15.79], [1.555, 0.816, 15.79], [1.554, 7.455, 15.864], [4.66, 7.455, 15.864], [4.66, 4.1, 15.93], [1.554, 4.1, 15.93], [3.108, 0.823, 16.632], [0.002, 0.823, 16.632], [3.107, 4.09, 16.771], [0.001, 4.09, 16.771], [0.001, 7.452, 16.774], [3.107, 7.452, 16.774], [4.661, 2.442, 17.651], [4.661, 9.125, 17.655], [4.661, 5.78, 17.713], [1.555, 2.442, 17.652], [1.555, 9.125, 17.655], [1.555, 5.78, 17.713], [0.002, 4.104, 18.652], [0.003, 0.81, 18.628], [0.002, 7.458, 18.636], [3.108, 4.104, 18.652], [3.109, 0.81, 18.628], [3.108, 7.458, 18.636], [4.66, 4.111, 19.552], [4.661, 0.809, 19.527], [4.661, 7.456, 19.544], [1.555, 4.111, 19.551], [1.555, 0.81, 19.526], [1.555, 7.455, 19.544], [3.107, 2.462, 20.487], [3.108, 9.1, 20.478], [3.107, 5.788, 20.484], [0.003, 2.462, 20.487], [0.003, 9.1, 20.478], [0.003, 5.788, 20.484], [4.662, 4.137, 21.428], [4.662, 0.793, 21.421], [4.662, 7.446, 21.436], [1.555, 4.137, 21.427], [1.556, 0.796, 21.422], [1.556, 7.444, 21.436], [3.102, 4.144, 22.331], [3.105, 0.79, 22.317], [3.106, 7.444, 22.329], [0.008, 4.144, 22.331], [0.006, 0.79, 22.317], [0.005, 7.444, 22.329]]}, "structure_relaxed_in_r2scan": {"lattice_angstrom": [[6.212, 0.0, 0.0], [0.0, 9.947, 0.0], [-1.551, -3.009, 39.661]], "species": ["Zr", "Zr", "Zr", "Zr", "Zr", "Zr", "B", "B", "B", "B", "B", "B", "B", "B", "B", "B", "B", "B", "Zr", "Zr", "Zr", "Zr", "Zr", "Zr", "B", "N", "N", "N", "N", "Al", "Al", "Al", "Al", "Al", "Al", "N", "N", "N", "N", "Al", "Al", "N", "N", "Al", "Al", "N", "N", "Al", "Al", "N", "N", "N", "Al", "Al", "N", "Al", "Al", "Al", "N", "Al", "N", "Al", "N", "Al", "N", "Al", "N", "Al", "N", "Al", "N", "Al", "N", "Al", "N", "Al", "N", "Al", "N", "Al", "N", "Al", "N", "Al", "N", "Al", "N", "Al", "N", "Al", "N", "Al", "N", "Al", "N", "Al", "N", "Al", "N", "Al", "N", "Al", "N", "Al", "N", "Al", "N", "Al", "N", "Al", "N", "Al", "N", "Al", "N", "Al", "N", "Al", "N", "Al", "N", "Al", "N", "Al", "N", "Al", "N", "Al", "N", "Al", "N", "Al", "N", "Al", "N", "Al", "N", "Al", "Al", "Al", "Al", "N", "N", "N", "N", "N", "N", "Al", "Al", "N", "N", "Al", "Al", "Al", "Al", "N", "N", "Al", "Al", "N", "N", "N", "N", "Al", "Al", "N", "N", "Al", "Al", "Al", "Al", "Al", "Al", "N", "N", "N", "N", "B", "B", "Zr", "Zr", "Zr", "Zr", "Zr", "Zr", "B", "B", "B", "B", "B", "B", "B", "B", "B", "B", "B", "B", "Zr", "Zr", "Zr", "Zr", "Zr", "Zr", "B", "B", "B", "B", "B", "B", "B", "B", "B", "B", "B", "B", "Zr", "Zr", "Zr", "Zr", "Zr", "Zr", "B", "B", "B", "B", "B", "B", "B", "B", "B", "B", "B", "B"], "cartesian_positions_angstrom": [[6.21, 5.502, -16.368], [3.104, 5.513, -16.333], [6.21, 8.874, -16.32], [6.21, 2.163, -16.316], [3.104, 2.161, -16.31], [3.104, 8.872, -16.303], [4.662, 7.201, -15.416], [1.547, 7.201, -15.416], [1.553, 3.818, -15.407], [4.656, 3.818, -15.407], [4.654, 0.548, -15.194], [1.555, 0.548, -15.194], [6.21, 7.185, -14.588], [6.21, 3.822, -14.58], [3.104, 3.836, -14.534], [3.104, 7.201, -14.453], [6.21, 0.559, -14.432], [3.104, 0.548, -14.404], [4.709, 5.52, -13.652], [1.5, 5.52, -13.652], [4.708, 8.737, -13.424], [1.5, 8.737, -13.424], [4.657, 2.28, -13.382], [1.551, 2.28, -13.382], [3.105, 7.018, -12.627], [3.105, 8.123, -11.458], [-0.001, 8.265, -11.33], [3.105, 3.056, -11.263], [-0.0, 2.924, -11.241], [3.105, 0.15, -11.234], [6.211, 4.873, -11.246], [3.105, 4.985, -11.175], [-0.0, 0.178, -11.123], [4.716, 7.486, -10.449], [1.494, 7.486, -10.449], [1.534, 5.576, -10.294], [4.676, 5.576, -10.294], [4.619, 0.638, -10.25], [1.592, 0.638, -10.25], [4.643, 2.522, -10.283], [1.568, 2.522, -10.283], [4.653, 8.052, -8.608], [1.558, 8.052, -8.608], [1.549, 5.004, -8.497], [4.662, 5.004, -8.497], [4.656, 3.108, -8.502], [1.555, 3.108, -8.502], [4.648, 9.945, -8.493], [1.563, 9.945, -8.492], [3.106, 5.582, -7.615], [-0.0, 5.588, -7.611], [-0.0, 0.594, -7.621], [3.106, 7.47, -7.667], [6.212, 7.478, -7.664], [3.106, 0.599, -7.601], [6.212, 2.501, -7.617], [3.106, 2.504, -7.608], [3.106, 0.008, -5.815], [3.106, 8.058, -5.857], [3.106, 4.992, -5.822], [3.106, 3.092, -5.825], [6.212, 0.012, -5.822], [6.212, 8.062, -5.857], [6.212, 4.991, -5.821], [6.212, 3.089, -5.831], [1.553, 7.475, -4.931], [1.553, 5.576, -4.931], [1.553, 2.501, -4.931], [1.553, 0.602, -4.931], [4.659, 7.475, -4.931], [4.659, 5.576, -4.931], [4.659, 2.501, -4.931], [4.659, 0.602, -4.931], [4.659, 0.014, -3.138], [4.659, 8.062, -3.138], [4.659, 4.988, -3.138], [4.659, 3.089, -3.138], [1.553, 0.014, -3.138], [1.553, 8.062, -3.138], [1.553, 4.988, -3.138], [1.553, 3.089, -3.138], [3.106, 7.475, -2.242], [3.106, 5.576, -2.242], [3.106, 2.501, -2.242], [3.106, 0.602, -2.242], [6.212, 7.475, -2.242], [6.212, 5.576, -2.242], [6.212, 2.501, -2.242], [6.212, 0.602, -2.242], [6.212, 0.014, -0.448], [6.212, 8.062, -0.448], [6.212, 4.988, -0.448], [6.212, 3.089, -0.448], [3.106, 0.014, -0.448], [3.106, 8.062, -0.448], [3.106, 4.988, -0.448], [3.106, 3.089, -0.448], [4.659, 7.475, 0.448], [4.659, 5.576, 0.448], [4.659, 2.501, 0.448], [4.659, 0.602, 0.448], [1.553, 7.475, 0.448], [1.553, 5.576, 0.448], [1.553, 2.501, 0.448], [1.553, 0.602, 0.448], [1.553, 0.014, 2.242], [1.553, 8.062, 2.242], [1.553, 4.988, 2.242], [1.553, 3.089, 2.242], [4.659, 0.014, 2.242], [4.659, 8.062, 2.242], [4.659, 4.988, 2.242], [4.659, 3.089, 2.242], [6.212, 7.475, 3.138], [6.212, 5.576, 3.138], [6.212, 2.501, 3.138], [6.212, 0.602, 3.138], [3.106, 7.475, 3.138], [3.106, 5.576, 3.138], [3.106, 2.501, 3.138], [3.106, 0.602, 3.138], [3.106, 0.014, 4.931], [3.106, 8.062, 4.931], [3.106, 4.988, 4.931], [3.106, 3.089, 4.931], [6.212, 0.014, 4.931], [6.212, 8.062, 4.931], [6.212, 4.988, 4.931], [6.212, 3.089, 4.931], [1.553, 7.473, 5.843], [1.553, 5.576, 5.833], [1.553, 2.498, 5.821], [1.553, 0.6, 5.818], [4.659, 7.473, 5.843], [4.659, 5.576, 5.833], [4.659, 2.498, 5.821], [4.659, 0.6, 5.818], [1.553, 9.95, 7.608], [4.659, 9.95, 7.608], [1.553, 4.99, 7.632], [4.659, 4.99, 7.632], [1.553, 3.089, 7.605], [4.659, 3.089, 7.605], [1.553, 8.053, 7.65], [4.659, 8.053, 7.65], [3.106, 0.588, 8.486], [6.212, 0.588, 8.486], [6.212, 2.493, 8.486], [3.106, 2.493, 8.486], [0.0, 5.577, 8.534], [3.106, 5.577, 8.534], [0.0, 7.463, 8.564], [3.106, 7.463, 8.564], [3.106, 9.915, 10.274], [0.0, 9.915, 10.274], [6.212, 3.121, 10.264], [3.106, 3.121, 10.264], [3.106, 5.015, 10.336], [6.212, 5.015, 10.336], [0.0, 8.02, 10.392], [3.106, 8.02, 10.392], [4.659, 0.61, 11.057], [1.553, 0.61, 11.057], [1.553, 2.472, 11.081], [4.659, 2.472, 11.081], [1.553, 5.548, 11.281], [4.659, 5.548, 11.281], [1.553, 7.506, 11.361], [4.659, 7.506, 11.361], [1.554, 0.595, 12.924], [4.66, 0.595, 12.924], [1.554, 4.598, 12.965], [4.659, 4.598, 12.964], [1.554, 2.652, 12.948], [4.659, 2.653, 12.948], [4.66, 8.462, 13.096], [1.554, 8.462, 13.096], [4.66, 7.387, 14.037], [1.554, 7.388, 14.038], [0.001, 2.551, 14.616], [3.106, 2.551, 14.616], [0.001, 9.08, 14.825], [3.107, 9.08, 14.825], [0.0, 5.807, 14.986], [3.107, 5.807, 14.986], [4.66, 0.856, 15.814], [1.554, 0.856, 15.814], [1.554, 7.506, 15.876], [4.66, 7.506, 15.876], [4.66, 4.144, 15.916], [1.554, 4.144, 15.916], [3.107, 0.865, 16.656], [0.001, 0.865, 16.656], [3.107, 4.138, 16.756], [0.0, 4.138, 16.756], [0.001, 7.488, 16.787], [3.107, 7.488, 16.787], [4.66, 2.49, 17.656], [4.66, 9.161, 17.676], [4.66, 5.817, 17.708], [1.554, 2.49, 17.657], [1.554, 9.161, 17.676], [1.554, 5.816, 17.707], [0.001, 4.149, 18.667], [0.001, 0.85, 18.651], [0.001, 7.494, 18.647], [3.107, 4.149, 18.667], [3.107, 0.85, 18.651], [3.106, 7.494, 18.647], [4.66, 4.147, 19.565], [4.66, 0.848, 19.546], [4.66, 7.488, 19.549], [1.554, 4.148, 19.563], [1.554, 0.847, 19.546], [1.554, 7.488, 19.549], [3.105, 2.502, 20.514], [3.106, 9.136, 20.501], [3.106, 5.828, 20.501], [0.002, 2.502, 20.514], [0.001, 9.136, 20.501], [0.001, 5.828, 20.501], [4.66, 4.18, 21.463], [4.66, 0.826, 21.452], [4.66, 7.483, 21.448], [1.554, 4.179, 21.46], [1.554, 0.828, 21.455], [1.554, 7.482, 21.452], [3.099, 4.185, 22.361], [3.102, 0.823, 22.35], [3.103, 7.48, 22.324], [0.008, 4.185, 22.361], [0.005, 0.823, 22.35], [0.005, 7.48, 22.324]]}}], "notes_on_the_results": {"notes": ["the search could add or remove atoms at the chemical potentials given, as if from a reservoir, and the interface energy includes what that gained; had the two crystals been their only source, with pure elements left over, the same cells would give 3.79 J/m², or less if those elements reacted in turn"]}, "run_times": ["structure search with the learned potential PET-MAD, 2 runs (216 to 233 atoms): 969 to 1,040 s each on 16 vCPUs (AMD EPYC).", "r²SCAN relaxation in our DFT code, 2 runs (216 to 233 atoms): 397 to 450 s each on 16 vCPUs (AMD EPYC).", "r²SCAN single point in our DFT code (216 atoms): 317 s on 16 vCPUs (AMD EPYC).", "r²SCAN single point in our DFT code (233 atoms): 182 s on 16 vCPUs (AMD EPYC)."]}